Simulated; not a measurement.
{"formula": "ScIr2O6", "space_group": "P-31m", "property": "relaxed structure and formation energy", "method": {"name": "r²SCAN", "program": "Our DFT code, and our DFT code for spin–orbit coupling, in r²SCAN's locally collinear form", "known_error": "On oxides and halides in our tests, it missed measured formation enthalpies by 0.07 eV per atom and volumes by 1% on average. Its competing phases and elements may have used any of our builds. Put on one zero, their energies agreed within 0.13 meV per atom in nine of ten, but about one magnetic run in fifty ended in another state."}, "notes": ["A learned potential took the relaxation's first steps, and DFT finished it. No distortion of lower symmetry was looked for, except any that an order of spins or orbitals brings, so the crystal may be unstable against one.", "The hull is built from a list of measured and predicted phases of these elements, in the same method. Most of those were relaxed by a learned potential and then loosely by DFT, which in a few left the potential's cell as it was.", "In our tests the cohesive energies of 22 transition metals missed by 0.4 eV per atom on average, and a compound carries its elements' errors in proportion.", "The states at the Fermi level are averaged over about 0.1 eV.", "The formation energy is relative to hcp Sc (ferromagnetic in r²SCAN, unlike the real metal; the moments lower that metal by about 40 meV per Sc atom), fcc Ir and O₂ molecules.", "Our list of phases has no other structure of this formula, so none was compared.", "Without a U, r²SCAN can turn an insulating oxide or halide with moments into a metal.", "The magnetic orders were compared without spin–orbit coupling, which is strong on Ir, and can change which is lowest.", "r²SCAN can give a metal moments that are too large, or that the real one lacks, and can choose the wrong order."], "caution": "Some of these results are doubtful; see the notes after them.", "values": {"formation_energy_eV_per_atom": -1.596, "energy_above_hull_meV_per_atom": 110, "cohesive_energy_eV_per_atom": 5.52, "band_gap_eV": 0.0, "states_at_fermi_level_per_eV_per_atom": 0.45, "unenhanced_sommerfeld_coefficient_mJ_per_K2_per_mol_of_atoms": 1.07, "density_g_per_cm3": 8.56, "volume_Å3_per_atom": 11.33, "magnetic_order": "antiferromagnetic", "kind_of_order_is_decided_in_this_method": true, "net_moment_μB_per_formula_unit": 0.0, "formation_energy_with_spin_orbit_eV_per_atom": -1.626, "band_gap_with_spin_orbit_eV": 0.0, "states_at_fermi_level_with_spin_orbit_per_eV_per_atom": 0.5, "dimensions_of_bonding": 3, "is_polar": false, "nearest_neighbours_Å": {"Ir–O": 1.98, "Sc–O": 2.13}, "neighbours": {"Sc": "6 O at 2.13 Å [ScO₆ octahedron]", "Ir": "6 O at 1.98 Å [IrO₆ octahedron, angles 85 to 93°]", "O": "2 Ir at 1.98 Å and 1 Sc at 2.13 Å"}, "shortest_distances_of_other_pairs_Å": {"Ir–Ir": 2.93, "Sc–Ir": 3.72}, "lowest_mixture_of_other_formulas": [{"formula": "IrO2", "space_group": "P4_2/mnm", "share_of_atoms": 0.667, "formation_energy_eV_per_atom": -0.949, "structure_is_from": "the Materials Project"}, {"formula": "Sc2O3", "space_group": "Ia-3", "share_of_atoms": 0.278, "formation_energy_eV_per_atom": -3.857, "structure_is_from": "the Materials Project"}, {"formula": "O2", "space_group": "C2/m", "share_of_atoms": 0.056, "formation_energy_eV_per_atom": -0.028, "structure_is_from": "the Materials Project"}], "energy_above_that_mixture_meV_per_atom": 110}, "structure": {"cell": {"a": 5.08, "c": 4.562}, "sites": [["Sc", "1a", 0, 0, 0], ["Ir", "2d", "1/3", "2/3", 0.5], ["O", "6k", 0.3447, 0, 0.2642]], "relaxed_in": "r²SCAN", "before_relaxation": {"source": "a calculated one from the Alexandria database", "space_group": "P-31m", "cell": {"a": 5.081, "c": 4.682}, "sites": [["Sc", "1a", 0, 0, 0], ["Ir", "2d", "1/3", "2/3", 0.5], ["O", "6k", 0.3435, 0, 0.2624]]}}, "notes_on_the_results": {"notes": ["The values with spin–orbit coupling rest on a further run, with no atom moved and the spins started along c. All the others leave it out. In our tests on six compounds, our DFT code and VASP differed by 0.01 eV per atom on average in the coupling's effect on the formation energy. The states vary steeply with energy near the Fermi level, so their average can be far from the density at that level itself.", "Through its 6 O, Sc shares corners with 12 Ir. Through its 6 O, Ir shares edges with 3 Ir, and corners with 6 Sc.", "The Ir ions lie on a symmetry axis and, by a rough count from the net moment, may have their d level partly filled. Uniform strains that split it led to no clearly lower state, but no run started from a Jahn–Teller distortion that alternates from ion to ion. So r²SCAN could have missed a gap that needs such a distortion, or an order of the orbitals or charges.", "The run with the coupling was started afresh, and also from larger moments. The starts ended within 0.1 meV per atom of each other, and the first is given.", "With spin–orbit coupling, Ir's spin density can point many ways within each atom, and r²SCAN has no unique form for that. The run with it takes the locally collinear form, which follows the spin's direction at each point. The gap and Ir's spin can depend strongly on that choice, and on the code. The projected form, which is our DFT code's default and takes only the spin along one axis, tends to give narrower gaps, and the multicollinear form wider ones. None is known to be the most accurate. We haven't tested this form's energies or densities of states against another code."]}, "run_times": {"relaxation_and_ground_state": ["The learned potential PET-MAD, first guess at the structure, which DFT may not use (9 atoms): 11 s on 4 vCPUs (Intel Xeon).", "Our DFT code, r²SCAN single point, 20 runs: from 5 s (9 atoms, 96 k-points, spin-polarised) to 2.8 min (18 atoms, 600 k-points, spin-polarised) on 4 vCPUs, summing to 9.7 min.", "Our DFT code, r²SCAN relaxation, 3 runs (spin-polarised): from 21 s (9 atoms, 8×8×8 k-mesh, 8 steps) to 96 s (18 atoms, 180 k-points, 9 steps) on 4 vCPUs, summing to 3.4 min.", "Our DFT code, r²SCAN single point, 3 runs (spin-polarised, light settings): from 17 s (18 atoms, 196 k-points) to 68 s (9 atoms, 252 k-points) on 4 vCPUs, summing to 1.8 min.", "Our DFT code, r²SCAN single point (18 atoms, 162 k-points, spin-polarised, light settings): 11 s on 16 vCPUs (AMD EPYC).", "Our DFT code, r²SCAN single point with band energies (18 atoms, 600 k-points, bands at 151 k-points, spin-polarised): 4 s on one H100 GPU.", "Our DFT code, r²SCAN single point (18 atoms, 144 k-points, with the density of states on a finer mesh, spin-polarised): 2.6 min on 4 vCPUs (Intel Xeon).", "Our DFT code, r²SCAN+SOC single point, 2 runs (18 atoms, 144 k-points, with the density of states on a finer mesh): 9.5 to 28 min each on 4 vCPUs (Intel Xeon).", "Together these used 3.7 vCPU-hours and 4 s of an H100."]}}